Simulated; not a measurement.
{"formula": "Pd2CuIn", "space_group": "P4/mmm", "property": "Bader charges", "method": {"name": "r²SCAN, with Bader's analysis of the density", "program": "our DFT code", "known_error": "In our tests on over 100 crystals, our DFT code's and VASP's mean charges of an element differed by 0.01 e in the median, and by about 0.3 e at most, in perchlorates, where our DFT code's match a calculation with all the electrons."}, "notes": ["A Bader charge is not an oxidation state: in a salt it's usually smaller, and in an alloy it also counts how the atoms share the space.", "Our own script averages the atoms' charges, and gives any maximum of the density on a bond between two like atoms of a non-metal or metalloid to those atoms.", "Electrons between the atoms, as in an electride, count as an atom's unless the density has a maximum there."], "caution": "The crystal's structure or ground state is in some doubt; see the notes after the results.", "structure": {"cell": {"a": 4.063, "c": 3.693}, "sites": [["Pd", "2e", 0, 0.5, 0.5], ["Cu", "1a", 0, 0, 0], ["In", "1c", 0.5, 0.5, 0]], "relaxed_in": "r²SCAN", "starting_structure": "a calculated one from the Open Quantum Materials Database"}, "values": {"mean_charges_e": {"Pd": -0.44, "Cu": 0.13, "In": 0.74}, "mean_basin_volumes_Å3": {"Pd": 17.0, "Cu": 12.3, "In": 14.7}}, "ground_state": {"method": "r²SCAN", "program": "our DFT code", "energy_above_hull_meV_per_atom": 16, "magnetic_order": "none"}, "notes_on_the_results": {"notes": ["The remaining notes are on the crystal's structure and ground state.", "The crystal lies 16 meV per atom above another structure of this formula, one from OQMD in space group I4/mmm."]}, "run_times": {"this_property": ["Our DFT code, r²SCAN single point with Bader charges (4 atoms, 3,328 k-points): 23 s on 4 vCPUs (AMD EPYC)."]}}